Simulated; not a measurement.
{"formula": "SrIn2S4", "space_group": "Fddd", "property": "point defect", "of": {"defect": "Sr vacancy", "site": ["Sr", "8b", 0.125, 0.125, 0.625]}, "method": {"name": "r²SCAN+rVV10 supercell at one k-point, searched from several starting structures in PBEsol, corrected for its size, and set against HSE06's band edges", "program": "VASP 6.6.1, with our DFT code for the band edges and the permittivity, and pydefect 0.10.1 for the correction"}, "notes": ["Charges from +2 to −2 were calculated, in a supercell of 56 atoms whose images lie 12.3 Å apart. There, at one mean-value k-point, away from Γ, VASP relaxed 28 defect structures with PBEsol, and then, with r²SCAN+rVV10, the best at each charge that the defect held. A relaxation stops, often at its first step in the second functional, once it is predicted to gain under 4 meV more in the first or 8 meV in the second, and that gain is counted. One that runs out of steps may have up to 50 meV left. The size correction (after Kumagai and Oba) uses a static permittivity of 8.1 to 10.9 by axis. Of three sites it is on the one that is lowest at a charge of −2, by 0.10 and 0.24 eV in PBEsol. Its other charges were started only there, and on another site its levels may differ.", "The remaining notes are on the crystal's structure and ground state.", "The gap in r²SCAN+rVV10 is typically 20 to 30% too narrow, by our tests."], "caution": "Some of these results are doubtful; see the notes after them.", "values": {"host_band_gap_eV": 3.22, "stable_charges": [2, 0, -2], "further_charges_may_be_stable": true, "transition_levels": [{"charges": "+2/0", "above_valence_band_eV": 0.74, "below_conduction_band_eV": 2.48}, {"charges": "0/-2", "above_valence_band_eV": 1.16, "below_conduction_band_eV": 2.06}], "formation_energy_with_fermi_level_at_valence_band_top_eV": {"+2": 1.04, "+1": 2.3, "0": 2.52, "-2": 4.84}, "formation_energy_with_fermi_level_in_mid_gap_eV": 1.62, "growth_for_these_energies": {"favours_the_defect": "most", "chemical_potentials_from_elements_at_0_K_eV": {"Sr": -5.21}, "in_equilibrium_with": ["elemental S", "solid In₂S₃ from the Materials Project"]}, "opposite_growth": {"chemical_potentials_from_elements_at_0_K_eV": {"Sr": -3.71}, "in_equilibrium_with": ["solid SrS from the Materials Project", "solid InS from the Materials Project"], "adds_to_formation_energy_eV": 1.5}}, "structure": {"origin_choice": 2, "cell": {"a": 13.066, "b": 20.901, "c": 21.098}, "sites": [["Sr", "8a", 0.125, 0.125, 0.125], ["Sr", "8b", 0.125, 0.125, 0.625], ["Sr", "16f", 0.125, 0.3717, 0.125], ["In", "32h", 0.0911, 0, 0.9464], ["In", "32h", 0.1242, 0.2507, 0.488], ["S", "32h", -0.0011, 0.0895, 0.9997], ["S", "32h", 0.006, 0.0016, 0.1565], ["S", "32h", 0.0014, 0.0888, 0.5], ["S", "32h", 0.0182, -0.0014, 0.6628]], "relaxed_in": "r²SCAN+rVV10", "starting_structure": "a measured one from the Crystallography Open Database"}, "ground_state": {"method": "r²SCAN+rVV10", "program": "our DFT code", "energy_above_hull_meV_per_atom": 0, "magnetic_order": "none"}, "notes_on_the_results": {"notes": ["Aligned by the mean electrostatic potential, HSE06's valence-band top lies 0.39 eV below r²SCAN+rVV10's, and its conduction-band bottom 0.17 eV above r²SCAN+rVV10's, whose gap is 2.66 eV with the supercell's settings. Unless it is said below, a deep level stays put while those edges move, so its depth changes by that edge's shift.", "The level (+2/0) takes more than one electron at once (negative U), and there the charge +1 lies 0.52 eV higher. The level (0/−2) takes more than one electron at once (negative U), and there the charge −1 lies 0.13 eV higher with its hole self-trapped (and its self-interaction taken out).", "At a charge of −2, its 8 nearest S (at first 3.09 to 3.18 Å away) move about 0.05 Å outwards. At a charge of 0, one S atom nearby moves 1.7 Å, and then has 1 S at 2.09 Å. At a charge of +2, one S atom nearby moves 3.7 Å, into the empty site, and then has 2 S at 2.14 Å.", "The following capture's numbers are only for information, and aren't settled, since one of its two states is never stable. At a charge of −1 the defect can capture an electron from the conduction-band bottom, which frees 2.18 eV. The atoms then move, by 5.7 amu^½ Å in mass-weighted distance, and give 0.67 eV to phonons, so the emission peaks at 1.51 eV. Of that relaxation, 0.15 eV is the correction for the cell's size, mostly for the ions' polarisation beyond it. The motion and its forces are only those within the cell. By the forces that set off that motion, the phonons' mean energy is 21 meV, and so the Huang–Rhys factor is 32. That makes the band 0.28 eV wide at half its height in the cold, and 0.45 eV at 300 K. The two states' parabolas cross 0.85 eV up, which is the classical barrier to capture without light. Any error in HSE06's gap passes into these energies. This capture is at the level (−1/−2), 1.03 eV above the valence-band top and 2.18 eV below the conduction-band bottom. That isn't among the levels above, since the state at a charge of −1 misses being stable by 0.13 eV where it comes nearest. In that state the hole traps itself. 65% of its orbital is on one S, with 12% on another S nearby. The first S's 2 bonds to In, of 2.47 Å, lengthen by 0.09 Å, and its bond to Sr, of 3.07 Å, lengthens by 0.04 Å. The S moves 0.34 Å relative to those neighbours.", "At a charge of +2 and 0 at least one starting structure didn't settle, or rearranged the whole cell, and is left out. At a charge of 0 or above, the vacancy's holes can bond the anions around it in many ways. So further starting structures brought those anions together, or moved one towards the empty site. The most promising new structures, if any, were also relaxed in r²SCAN+rVV10, and count where it finds them clearly lower. A still lower one isn't ruled out.", "With the Fermi level at the valence-band top, In on Sr's site and a distant vacancy of In together cost 0.8 eV less, so there this vacancy may turn into such a pair.", "With the Fermi level at the valence-band top, the formation energy is 3.81 eV at a charge of −1. By these runs that charge is never stable.", "With the Fermi level less than 0.80 eV below the conduction-band bottom its energy is below zero, so it would form until it had pushed the Fermi level back.", "Only the nearest neighbours are listed, so longer bonds may be left out. HSE06 often makes so wide a gap too narrow, by a few tenths of an eV or, in the widest, by over 2 eV, so levels may lie further from one edge or both than is given, and one just inside the true gap may be missed. The edges' error also passes into the formation energies of charged states, and of those with a shallow or localised carrier."], "on_the_method": {"known_error": "This sort of defect wasn't checked systematically, but donors' levels deeper than 0.1 eV were 0.4 eV from measured ones on average, and anion vacancies' 0.6 eV; formation energies were 0.5 eV off for Schottky and Frenkel pairs, nearly all in halides, and a like calculation of neutral oxygen vacancies was 0.8 eV off."}}, "run_times": {"this_property": ["Our DFT code, r²SCAN single point, 2 runs (56 atoms): 15 s (2×2×2 k-mesh) and 24 s (3×3×3 k-mesh) on 16 vCPUs (AMD EPYC).", "Our DFT code, r²SCAN single point with band energies, 2 runs (56 atoms, 2×2×2 k-mesh): 33 s (bands at 11 k-points) and 68 s (bands at 36 k-points) on 16 vCPUs (AMD EPYC).", "Our DFT code, HSE06 single point with band energies (56 atoms, 4 k-points, bands at 2 k-points): 4.2 min on 32 vCPUs (AMD EPYC).", "Our DFT code, r²SCAN single point with band energies (56 atoms, 3×3×3 k-mesh, bands at 4 k-points): 26 s on 16 vCPUs (AMD EPYC).", "Our DFT code, r²SCAN DFPT Γ-point phonons, permittivity and Born charges with their ground state (56 atoms, 16 k-points, further k-points of its own for the field's response): 10 min on 16 vCPUs (AMD EPYC).", "pydefect, finite-size charge corrections, 27 runs: 2 to 4 s each on 4 vCPUs, summing to 68 s.", "Its runs, timed or not, include those on the perfect crystal, and any on an element, but not those behind its hull of competing phases."]}}